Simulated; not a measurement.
{"formula": "Rb4Ce3YS8", "space_group": "R-3m", "property": "relaxed structure and formation energy", "method": {"name": "r²SCAN+rVV10", "program": "dft", "known_error": "On compounds with a large volume per atom in our tests, it missed measured formation enthalpies by 0.06 eV per atom and volumes by 1.7% on average. Its competing phases and elements may have used any of our builds. Put on one zero, their energies agreed within 0.13 meV per atom in nine of ten, but about one magnetic run in fifty ended in another state."}, "notes": ["A learned potential took the relaxation's first steps, and DFT finished it. No distortion of lower symmetry was looked for, except any that an order of spins or orbitals brings, so the crystal may be unstable against one.", "The hull is built from a list of measured and predicted phases of these elements, in the same method. Most of those were relaxed by a learned potential and then loosely by DFT, which in a few left the potential's cell as it was.", "In our tests the cohesive energies of 22 transition metals missed by 0.4 eV per atom on average, and a compound carries its elements' errors in proportion.", "A label such as Rb1 counts that element's sites, in the structure's order.", "The formation energy is relative to bcc Rb, fcc Ce, hcp Y (ferromagnetic in r²SCAN+rVV10, unlike the real metal; the moments lower that metal by about 40 meV per Y atom) and orthorhombic S₈.", "Our list of phases has no other structure of this formula, so none was compared.", "r²SCAN leaves the 4f electron of trivalent Ce at the Fermi level, which can make an insulator a metal. A partly filled 4f shell has several states in r²SCAN, and a calculation can end in one that is up to 0.1 eV per atom above the lowest.", "Beside the open 4f shell of trivalent Ce, Eu or Yb, the gap in r²SCAN+rVV10 usually opens at the 4f levels, and was 4 to 8 times too narrow in our tests on five oxides.", "r²SCAN+rVV10 can choose the wrong magnetic order, or give one to a crystal that really has none.", "The moment on Ce is the spin alone, without the orbital moment, which opposes the spin and is usually larger."], "caution": "Some of these results are doubtful; see the notes after them.", "values": {"formation_energy_eV_per_atom": -2.136, "energy_above_hull_meV_per_atom": 5, "cohesive_energy_eV_per_atom": 4.97, "band_gap_eV": 0.78, "density_g_per_cm3": 3.97, "volume_Å3_per_atom": 28.98, "magnetic_order": "ferrimagnetic", "kind_of_order_is_decided_in_this_method": false, "net_moment_μB_per_formula_unit": 1.0, "dimensions_of_bonding": 3, "is_polar": false, "nearest_neighbours_Å": {"Y–S": 2.79, "Ce–S": 2.86, "Rb–S": 3.32}, "neighbours": {"Rb1": "6 S at 3.39 Å [RbS₆ octahedron, angles 79 to 101°]", "Rb2": "6 S (4 at 3.32 and 2 at 3.33 Å) [RbS₆ octahedron, angles 76 to 104°]", "Ce": "6 S (2 at 2.86 and 4 at 2.88 Å) [CeS₆ octahedron, angles 83 to 97°]", "Y": "6 S at 2.79 Å [YS₆ octahedron, angles 86 to 94°]", "S1": "3 Ce at 2.86 Å and 3 Rb at 3.33 Å", "S2": "1 Y at 2.79 Å, 2 Ce at 2.88 Å and 3 Rb (2 at 3.32 and 1 at 3.39 Å)"}, "lowest_mixture_of_other_formulas": [{"formula": "RbCeS2", "space_group": "R-3m", "share_of_atoms": 0.75, "formation_energy_eV_per_atom": -2.128, "structure_is_from": "the Materials Project"}, {"formula": "RbYS2", "space_group": "R-3m", "share_of_atoms": 0.25, "formation_energy_eV_per_atom": -2.182, "structure_is_from": "the Materials Project"}], "energy_above_that_mixture_meV_per_atom": 5}, "structure": {"cell": {"a": 8.39, "c": 22.817}, "sites": [["Rb", "3a", 0, 0, 0], ["Rb", "9e", 0.5, 0, 0], ["Ce", "9d", 0.5, 0, 0.5], ["Y", "3b", 0, 0, 0.5], ["S", "6c", 0, 0, 0.2333], ["S", "18h", 0.1621, 0.8379, 0.5657]], "relaxed_in": "r²SCAN+rVV10", "before_relaxation": {"source": "a calculated one from the Alexandria database", "space_group": "R-3m", "cell": {"a": 8.417, "c": 23.04}, "sites": [["Rb", "3a", 0, 0, 0], ["Rb", "9e", 0.5, 0, 0], ["Ce", "9d", 0.5, 0, 0.5], ["Y", "3b", 0, 0, 0.5], ["S", "6c", 0, 0, 0.2322], ["S", "18h", 0.1632, 0.8368, 0.5647]]}}, "notes_on_the_results": {"notes": ["Through its 6 S, Ce shares edges with 4 Ce and 2 Y. Through its 6 S, Y shares edges with 6 Ce. That count leaves out Rb.", "The magnetic order is undecided, since the lowest states are too close to rank with confidence.", "The magnetic order is in doubt, since the runs that ranked the orders may have filled the orbitals differently.", "Whether the band gap is direct is left open, since the calculated cell is nearly 4 copies of a smaller one, whose bands it folds together."]}, "run_times": {"relaxation_and_ground_state": ["The learned potential PET-MAD, first guess at the structure, which DFT may not use (16 atoms): 13 s on 4 vCPUs (AMD EPYC).", "r²SCAN+rVV10 single point (16 atoms, 25 k-points, spin-polarised): 4.8 min on 4 vCPUs (Intel Xeon).", "r²SCAN+rVV10 single point, 6 runs (16 atoms, spin-polarised): from 35 s (4×4×4 k-mesh, light settings) to 3.9 min (128 k-points) on 16 vCPUs, summing to 10 min.", "r²SCAN+rVV10 relaxation (16 atoms, 50 k-points, spin-polarised, 6 steps): 3.9 min on 16 vCPUs (Intel Xeon).", "r²SCAN+rVV10 single point (16 atoms, 50 k-points, light settings): 21 s on 4 vCPUs (Intel Xeon).", "r²SCAN+rVV10 single point, 5 runs (32 atoms, spin-polarised): from 18 s (25 k-points, light settings) to 50 s (32 k-points, light settings) on 16 vCPUs, summing to 3.2 min.", "r²SCAN+rVV10 single point with band energies, 2 runs (16 atoms, 98 k-points, spin-polarised): 84 s (bands at 113 k-points) and 2.6 min (bands at 10 k-points) on 16 vCPUs.", "Together these used 6.1 vCPU-hours."]}}